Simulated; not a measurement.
{"formula": "Hg2AlSbCl4", "space_group": "Pbcn", "property": "relaxed structure and formation energy", "method": {"name": "r²SCAN+rVV10", "program": "dft"}, "notes": ["A learned potential took the relaxation's first steps, and DFT finished it. No distortion of lower symmetry was looked for, except any that an order of spins or orbitals brings, so the crystal may be unstable against one.", "The values with spin–orbit coupling rest on a further run, with no atom moved. All the others leave it out.", "The hull is built from a list of measured and predicted phases of these elements, in the same method. Most of those were relaxed by a learned potential and then loosely by DFT, which in a few left the potential's cell as it was.", "A label such as Hg1 counts that element's sites, in the structure's order.", "The gap of a halide in r²SCAN+rVV10 is typically 25 to 35% too narrow, by our tests."], "values": {"formation_energy_eV_per_atom": -1.155, "energy_above_hull_meV_per_atom": 0, "cohesive_energy_eV_per_atom": 2.81, "band_gap_eV": 1.58, "gap_is_direct": false, "least_direct_gap_eV": 1.62, "density_g_per_cm3": 4.97, "volume_Å3_per_atom": 28.91, "magnetic_order": "none", "formation_energy_with_spin_orbit_eV_per_atom": -1.154, "band_gap_with_spin_orbit_eV": 1.63, "least_direct_gap_with_spin_orbit_eV": 1.66, "dimensions_of_bonding": 3, "is_polar": false, "nearest_neighbours_Å": {"Al–Cl": 2.12, "Hg–Sb": 2.68}, "neighbours": {"Hg1": "2 Sb at 2.71 Å (180° apart) and 4 Cl (2 at 3.23 and 2 at 3.24 Å)", "Hg2": "2 Sb at 2.68 Å (170° apart) and 2 Cl at 3.20 Å [2 more Cl at 3.36 Å]", "Hg3": "2 Sb at 2.69 Å (166° apart) and 1 Cl at 3.14 Å [2 more Cl at 3.31 to 3.35 Å]", "Al": "4 Cl (1 at 2.12, 2 at 2.15 and 1 at 2.16 Å) [AlCl₄ tetrahedron]", "Sb": "4 Hg (1 at 2.68, 2 at 2.69 and 1 at 2.71 Å) [tetrahedron, angles 100 to 118°]", "Cl1 and Cl3": "1 Al at 2.15 to 2.16 Å and 1 Hg at 3.20 to 3.23 Å (Al–Cl–Hg 108 to 124°)", "Cl2": "1 Al at 2.12 Å", "Cl4": "1 Al at 2.15 Å and 2 Hg at 3.14 and 3.24 Å"}, "lowest_mixture_of_other_formulas": [{"formula": "Hg3Al2Cl8", "space_group": "P2_1/c", "share_of_atoms": 0.812, "formation_energy_eV_per_atom": -1.374, "structure_is_from": "the Materials Project"}, {"formula": "Sb", "share_of_atoms": 0.125}, {"formula": "Hg", "share_of_atoms": 0.062}], "energy_above_that_mixture_meV_per_atom": -39}, "measured": ["Measured at 293 K: a = 11.977 Å, b = 8.783 Å and c = 17.524 Å (Schlirf and Deiseroth, Zeitschrift für Kristallographie - New Crystal Structures 222, 367, 2007; COD 8102978). The relaxed volume is 0.4% larger. In the measured cell, the relaxed fractional coordinates put every atom within 0.17 Å of its measured place.", "Measured: volume 28.80 Å³/atom (293 K, diffraction)."], "structure": {"cell": {"a": 11.868, "b": 8.846, "c": 17.625}, "sites": [["Hg", "4a", 0, 0, 0], ["Hg", "4c", 0, 0.0466, 0.25], ["Hg", "8d", 0.2277, 0.3444, 0.1236], ["Al", "8d", 0.1063, 0.4068, 0.8743], ["Sb", "8d", 0.1237, 0.0739, 0.1235], ["Cl", "8d", 0.0416, 0.3377, 0.5633], ["Cl", "8d", 0.0805, 0.3694, 0.3342], ["Cl", "8d", 0.1406, 0.2559, 0.7815], ["Cl", "8d", 0.2504, 0.3952, 0.9479]], "relaxed_in": "r²SCAN+rVV10", "before_relaxation": {"source": "a measured one from the Crystallography Open Database", "space_group": "Pbcn", "cell": {"a": 11.977, "b": 8.783, "c": 17.524}, "sites": [["Hg", "4a", 0, 0, 0], ["Hg", "4c", 0, 0.0464, 0.25], ["Hg", "8d", 0.2339, 0.3273, 0.1237], ["Al", "8d", 0.1095, 0.418, 0.8719], ["Sb", "8d", 0.1241, 0.062, 0.1238], ["Cl", "8d", 0.0362, 0.3478, 0.5677], ["Cl", "8d", 0.0826, 0.3624, 0.3331], ["Cl", "8d", 0.1408, 0.262, 0.7831], ["Cl", "8d", 0.2485, 0.4138, 0.946]]}}, "notes_on_the_results": {"notes": ["Through its 4 Cl, Hg1 shares corners with 2 Hg (Hg–Cl–Hg 81°) and 4 Al. Through its 2 Cl, Hg2 shares corners with 2 Al. Through its 1 Cl, Hg3 shares corners with 1 Hg (Hg–Cl–Hg 81°) and 1 Al. Through its 4 Cl, Al shares corners with 4 Hg. That count leaves out Sb.", "The formation energy is relative to solid Hg, fcc Al, rhombohedral Sb and Cl₂ molecules.", "Another structure of this formula, one from the Materials Project in space group Pna2_1, lies 3 meV per atom below the crystal, which counts as a tie, and has nearly the same volume.", "The relaxed crystal is itself among the listed phases, one from the Materials Project, and the Materials Project or the COD lists a sample in its space group.", "No moments survive from a start with parallel spins.", "The band gap is indirect, from a point near k = (0, 0.33, 0) to Γ. At their nearest, the two edges' k-points lie 0.24 Å⁻¹ apart. The least direct gap lies at Γ. Here k is in the reciprocal axes of the conventional cell."], "on_the_method": {"known_error": "On compounds with a large volume per atom in our tests, it missed measured formation enthalpies by 0.06 eV per atom and volumes by 1.7% on average. Its competing phases and elements may have used any of our builds. Put on one zero, their energies agreed within 0.13 meV per atom in nine of ten, but about one magnetic run in fifty ended in another state."}}, "run_times": {"relaxation_and_ground_state": ["The learned potential PET-MAD, first guess at the structure, which DFT may not use (64 atoms): 15 s on 4 vCPUs (Intel Xeon).", "r²SCAN+rVV10 single point, 2 runs (64 atoms): 22 s (4 k-points) and 48 s (8 k-points, spin-polarised) on 16 vCPUs.", "r²SCAN+rVV10 relaxation, 2 runs (64 atoms): 51 s (8 k-points, 7 steps) and 78 s (36 k-points, 2 steps) on 16 vCPUs.", "r²SCAN+rVV10 single point with band energies, 2 runs (64 atoms, 8 k-points): 85 s (bands at 16 k-points) and 93 s (bands at 34 k-points) on 16 vCPUs.", "r²SCAN+rVV10+SOC single point with band energies (64 atoms, 4 k-points, bands at 14 k-points): 3.1 min on 16 vCPUs (AMD EPYC).", "Together these used 2.5 vCPU-hours."]}}